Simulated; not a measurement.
{"material": "amorphous BaSiO₃ on SiGe", "family": "amorphous insulators on silicon, germanium and other cubic channels", "design": {"channel": "SiGe", "host": "Ba", "guest": "Si", "share": 0.5, "nitrogen": 0}, "what": "one periodic stack of amorphous BaSiO₃ and SiGe(001), with two interfaces", "formula": "Ba24Ge44O88Si68", "method": "A stack is periodic, with two abrupt interfaces on SiGe(001), and has no native oxide, interlayer, hydrogen or fixed charge. The insulator has just enough extra anions to take the electrons of the faces' cut bonds. The channel is an unstrained, ordered cell of eight atoms, and not a random alloy. The insulator was melted and quenched between the faces by the learned potential PET-MAD, with every mass set to 25 u, under restraints that keep the channel whole, its back bonds free of anions, the anions apart and the film unpolarised. Then r²SCAN relaxed it for up to about eight steps at one k-point, with the channel's inner planes held, and lined up the two sides by the potentials at their atoms. The insulator's edges are medians over 6 cells of the glass alone, which PET-MAD quenched and r²SCAN relaxed. They are from PBE0 with 1/ε∞ of exact exchange, in one snapshot of PET-MAD's zero-point and 300 K vibrations. The channel's edges are HSE06's at r²SCAN's lattice, with the valence edge raised as spin–orbit coupling raises r²SCAN's. The code is our DFT code, but for the channel's lattice and spin–orbit shift and the glass's ε∞, which are VASP's.", "check_against_measurements": {"summary": "This method failed its check, against internal photoemission from one group on 12 channels and photoemission from seven groups on silicon. Between channels, a change in the insulator's conduction edge over the channel's valence edge was 0.68 eV off (root mean square), where 0.5 was allowed and predicting no change gives 0.70. A change of insulator was 0.69 eV off for electrons, against 0.64, and 0.87 for holes, against 0.92. Without silica, both were about twice as far off as predicting no change. Against internal photoemission, the conduction edges of insulators other than silica lay 0.5 eV too low on silicon, on average, and 0.5 eV too high on germanium. Barriers for holes were 0.7 eV too high on average, and Al₂O₃'s and HfO₂'s on silicon 0.9 to 2.3 eV too high. Nine of the alloy channels weren't compared, SiGe among them. The channel's gap, which the barrier for electrons subtracts, is unchecked, as are the density, the permittivity and the bonds.", "properties": {}}, "caveats": ["The potential feels no long-range field, and it sets where the ions near the interface end up, and so the interface's dipole. Melting eight pairs again in r²SCAN moved their mean barriers by up to 0.7 eV, and the standard errors leave that out.", "A stack has a gap if r²SCAN gives it over 0.3 eV at its one k-point. The others are averaged in, and the mean is unsound if they are the majority.", "By our own rule, a cell is partly crystallised if its cations' strongest Bragg peak is over half a perfect crystal's. Glassy ones have 0.15 to 0.4 of it, and some lie between.", "The hybrid's gaps of these glasses can miss those of real films by about 2 eV either way. Silica's is 9.9 eV against a measured 8.9 (Afanas'ev and Stesmans, 2000)."], "this_stack": {"electron_barrier_ev": 2.402, "hole_barrier_ev": 3.622, "r2scan_gap_at_one_k_point_ev": 1.131}, "mean_of_all_stacks": {"electron_barrier_ev": 2.45, "hole_barrier_ev": 3.574, "percent_with_a_gap": 60.0}, "partly_crystallised": false, "strongest_bragg_peak_of_the_cations": 0.2, "mean_atom_of_the_channel_faces": {"bonds_to_insulator_anions": 2.0, "bonds_to_insulator_cations": 0.0, "bonds_along_the_face": 0.0, "share_with_under_four_bonds": 0.062}, "largest_force_left_ev_angstrom": 0.071, "quench_ps": 13.8, "structure_from_learned_potential": {"lattice_angstrom": [[11.106, 0.0, 0.0], [0.0, 11.106, 0.0], [0.0, 0.0, 34.416]], "sites_fractional": [["Si", 0.9896, 0.9707, 0.3993], ["Ge", 0.2615, 0.253, 0.3999], ["Si", 0.0166, 0.5031, 0.405], ["Ge", 0.239, 0.7025, 0.4089], ["Si", 0.5261, 0.022, 0.4061], ["Ge", 0.7333, 0.2352, 0.4013], ["Si", 0.4667, 0.4678, 0.4059], ["Ge", 0.7665, 0.7798, 0.4016], ["Si", 0.1186, 0.3719, 0.3624], ["Ge", 0.385, 0.1144, 0.3626], ["Si", 0.1277, 0.856, 0.3648], ["Ge", 0.3804, 0.6121, 0.3629], ["Si", 0.616, 0.3774, 0.3647], ["Ge", 0.8851, 0.1227, 0.3632], ["Si", 0.618, 0.8812, 0.3631], ["Ge", 0.879, 0.6214, 0.3663], ["Si", 0.0021, 0.2485, 0.3223], ["Ge", 0.2458, 0.9937, 0.3245], ["Si", 0.0018, 0.7426, 0.3233], ["Ge", 0.244, 0.498, 0.3222], ["Si", 0.5014, 0.2496, 0.3229], ["Ge", 0.7475, 0.002, 0.3229], ["Si", 0.5016, 0.7482, 0.3241], ["Ge", 0.7455, 0.5016, 0.3249], ["Si", 0.1223, 0.125, 0.2824], ["Ge", 0.3778, 0.375, 0.2824], ["Si", 0.1223, 0.625, 0.2824], ["Ge", 0.3778, 0.875, 0.2824], ["Si", 0.6223, 0.125, 0.2824], ["Ge", 0.8778, 0.375, 0.2824], ["Si", 0.6223, 0.625, 0.2824], ["Ge", 0.8778, 0.875, 0.2824], ["Si", 0.0027, 0.0, 0.242], ["Ge", 0.2472, 0.25, 0.242], ["Si", 0.0027, 0.5, 0.242], ["Ge", 0.2472, 0.75, 0.242], ["Si", 0.5027, 0.0, 0.242], ["Ge", 0.7472, 0.25, 0.242], ["Si", 0.5027, 0.5, 0.242], ["Ge", 0.7472, 0.75, 0.242], ["Si", 0.1223, 0.375, 0.2017], ["Ge", 0.3778, 0.125, 0.2017], ["Si", 0.1223, 0.875, 0.2017], ["Ge", 0.3778, 0.625, 0.2017], ["Si", 0.6223, 0.375, 0.2017], ["Ge", 0.8778, 0.125, 0.2017], ["Si", 0.6223, 0.875, 0.2017], ["Ge", 0.8778, 0.625, 0.2017], ["Si", 0.0027, 0.25, 0.1613], ["Ge", 0.2472, 0.0, 0.1613], ["Si", 0.0027, 0.75, 0.1613], ["Ge", 0.2472, 0.5, 0.1613], ["Si", 0.5027, 0.25, 0.1613], ["Ge", 0.7472, 0.0, 0.1613], ["Si", 0.5027, 0.75, 0.1613], ["Ge", 0.7472, 0.5, 0.1613], ["Si", 0.1223, 0.125, 0.121], ["Ge", 0.3778, 0.375, 0.121], ["Si", 0.1223, 0.625, 0.121], ["Ge", 0.3778, 0.875, 0.121], ["Si", 0.6223, 0.125, 0.121], ["Ge", 0.8778, 0.375, 0.121], ["Si", 0.6223, 0.625, 0.121], ["Ge", 0.8778, 0.875, 0.121], ["Si", 0.0017, 0.9997, 0.0787], ["Ge", 0.2427, 0.2531, 0.0801], ["Si", 0.0037, 0.5028, 0.0782], ["Ge", 0.2411, 0.7538, 0.0786], ["Si", 0.4966, 0.0059, 0.0813], ["Ge", 0.7397, 0.2598, 0.0801], ["Si", 0.4997, 0.504, 0.0812], ["Ge", 0.7514, 0.7527, 0.081], ["Si", 0.1313, 0.3836, 0.0375], ["Ge", 0.3754, 0.1317, 0.0393], ["Si", 0.1107, 0.8706, 0.035], ["Ge", 0.3709, 0.6203, 0.0407], ["Si", 0.6128, 0.3852, 0.0375], ["Ge", 0.8608, 0.1227, 0.0418], ["Si", 0.6188, 0.8798, 0.0447], ["Ge", 0.888, 0.6408, 0.038], ["Si", 0.0465, 0.2606, 0.9888], ["Ge", 0.2279, 0.0206, 0.0002], ["Si", 0.004, 0.7453, 0.9863], ["Ge", 0.3104, 0.4467, 0.0021], ["Si", 0.5013, 0.2491, 0.9969], ["Ge", 0.709, 0.0276, 0.0025], ["Si", 0.5152, 0.7391, 0.0088], ["Ge", 0.7281, 0.542, 0.003], ["Si", 0.6683, 0.6465, 0.8476], ["Ba", 0.2861, 0.495, 0.6613], ["O", 0.9648, 0.184, 0.6777], ["O", 0.6814, 0.9131, 0.5421], ["O", 0.7096, 0.4104, 0.664], ["O", 0.2297, 0.0084, 0.492], ["Ba", 0.2775, 0.3061, 0.7737], ["Si", 0.1418, 0.1906, 0.5894], ["O", 0.8735, 0.4609, 0.7652], ["O", 0.8155, 0.384, 0.8933], ["O", 0.1435, 0.2983, 0.8398], ["O", 0.2498, 0.2381, 0.5621], ["O", 0.7333, 0.6841, 0.522], ["O", 0.6707, 0.7244, 0.5918], ["Ba", 0.0712, 0.605, 0.7369], ["O", 0.1574, 0.5941, 0.8901], ["Ba", 0.8253, 0.141, 0.5305], ["Si", 0.3672, 0.8575, 0.9396], ["O", 0.6093, 0.1508, 0.9903], ["O", 0.6923, 0.2372, 0.8142], ["O", 0.2701, 0.4971, 0.951], ["Ba", 0.0887, 0.881, 0.8926], ["Si", 0.3812, 0.5838, 0.4801], ["O", 0.0704, 0.4031, 0.6762], ["O", 0.2805, 0.7395, 0.9328], ["O", 0.384, 0.9371, 0.7046], ["O", 0.1233, 0.0932, 0.8001], ["O", 0.4909, 0.3693, 0.8191], ["O", 0.8648, 0.3767, 0.5124], ["O", 0.8868, 0.807, 0.5672], ["O", 0.0333, 0.1533, 0.495], ["O", 0.138, 0.1426, 0.9812], ["O", 0.5375, 0.5815, 0.8461], ["O", 0.9446, 0.8174, 0.9514], ["Ba", 0.2227, 0.2659, 0.9125], ["O", 0.4667, 0.1379, 0.8197], ["Ba", 0.3925, 0.2261, 0.5048], ["O", 0.1643, 0.8334, 0.716], ["O", 0.4827, 0.3618, 0.6861], ["O", 0.4594, 0.2718, 0.9497], ["Si", 0.836, 0.4071, 0.4684], ["O", 0.2975, 0.6966, 0.4588], ["Ba", 0.4593, 0.8803, 0.5084], ["O", 0.5362, 0.8764, 0.7606], ["Si", 0.5564, 0.2383, 0.8334], ["O", 0.09, 0.8087, 0.6003], ["O", 0.6296, 0.1214, 0.4167], ["Si", 0.4388, 0.477, 0.8468], ["Ba", 0.9005, 0.3925, 0.6211], ["O", 0.2107, 0.2074, 0.4475], ["O", 0.2442, 0.9279, 0.6471], ["O", 0.5277, 0.5444, 0.6362], ["O", 0.0733, 0.1017, 0.8779], ["O", 0.4519, 0.6503, 0.5147], ["Si", 0.569, 0.4122, 0.6516], ["O", 0.5754, 0.0776, 0.7133], ["O", 0.9618, 0.429, 0.4421], ["Ba", 0.49, 0.84, 0.6185], ["Ba", 0.7412, 0.667, 0.6687], ["Ba", 0.7711, 0.046, 0.656], ["O", 0.7149, 0.7512, 0.4492], ["O", 0.0946, 0.6446, 0.9666], ["Ba", 0.0469, 0.031, 0.7347], ["O", 0.9136, 0.2098, 0.0004], ["O", 0.5446, 0.3224, 0.613], ["Si", 0.0909, 0.2586, 0.6771], ["Si", 0.8084, 0.1375, 0.8144], ["O", 0.8273, 0.0942, 0.7701], ["Ba", 0.6971, 0.2974, 0.7329], ["Ba", 0.0966, 0.8143, 0.5137], ["Si", 0.6043, 0.198, 0.5924], ["O", 0.6054, 0.8561, 0.6864], ["O", 0.276, 0.5032, 0.7352], ["Ba", 0.8569, 0.1697, 0.9146], ["O", 0.7492, 0.202, 0.6], ["Si", 0.2019, 0.6153, 0.9357], ["O", 0.7553, 0.6064, 0.812], ["Ba", 0.0993, 0.3717, 0.5137], ["Si", 0.5208, 0.34, 0.9133], ["Si", 0.1367, 0.0935, 0.4695], ["Si", 0.748, 0.4842, 0.9166], ["Ba", 0.681, 0.8236, 0.9245], ["O", 0.5489, 0.0811, 0.6149], ["O", 0.767, 0.2922, 0.4486], ["O", 0.0162, 0.25, 0.5762], ["O", 0.8772, 0.8917, 0.4143], ["Si", 0.7416, 0.7906, 0.5565], ["O", 0.5766, 0.2481, 0.8812], ["O", 0.9337, 0.6325, 0.6212], ["O", 0.0982, 0.6115, 0.8146], ["O", 0.3774, 0.3557, 0.4163], ["Si", 0.9478, 0.7731, 0.6109], ["O", 0.8357, 0.6905, 0.7443], ["Ba", 0.3888, 0.1542, 0.6654], ["O", 0.2716, 0.9657, 0.9515], ["O", 0.0712, 0.0144, 0.435], ["Si", 0.1936, 0.9142, 0.6021], ["O", 0.7594, 0.0029, 0.9555], ["O", 0.6522, 0.5344, 0.745], ["O", 0.6476, 0.7876, 0.8477], ["O", 0.785, 0.0327, 0.8453], ["O", 0.0344, 0.3175, 0.9465], ["O", 0.4163, 0.4139, 0.8891], ["O", 0.4493, 0.8916, 0.9039], ["O", 0.4567, 0.8277, 0.9758], ["Si", 0.779, 0.5708, 0.7643], ["O", 0.8047, 0.5269, 0.9573], ["Si", 0.2757, 0.8467, 0.6871], ["Ba", 0.9508, 0.4523, 0.8381], ["O", 0.6128, 0.4389, 0.9289], ["Si", 0.2052, 0.6342, 0.8446], ["O", 0.1708, 0.2314, 0.6356], ["O", 0.8868, 0.8558, 0.6437], ["O", 0.6193, 0.6584, 0.9861], ["O", 0.9281, 0.2148, 0.8289], ["O", 0.1238, 0.5921, 0.4186], ["Ba", 0.4319, 0.914, 0.8307], ["Ba", 0.7545, 0.8721, 0.7859], ["Ba", 0.5878, 0.5231, 0.5585], ["O", 0.9357, 0.6944, 0.4805], ["O", 0.578, 0.2122, 0.5463], ["O", 0.4632, 0.975, 0.4438], ["O", 0.1309, 0.0416, 0.5905], ["O", 0.7336, 0.6052, 0.8884], ["O", 0.7593, 0.5305, 0.4645], ["O", 0.3142, 0.5344, 0.8323], ["O", 0.4831, 0.5416, 0.4462], ["Ba", 0.4493, 0.6372, 0.7407], ["O", 0.2496, 0.7705, 0.8465], ["O", 0.2989, 0.8751, 0.573], ["Si", 0.7957, 0.6681, 0.4791], ["Si", 0.5315, 0.939, 0.7177], ["Si", 0.0731, 0.1703, 0.8358], ["O", 0.3383, 0.7224, 0.6742], ["O", 0.3098, 0.4672, 0.4948], ["O", 0.1834, 0.21, 0.7106]]}, "structure_after_r2scan": {"lattice_angstrom": [[11.106, 0.0, 0.0], [0.0, 11.106, 0.0], [0.0, 0.0, 34.416]], "sites_fractional": [["Si", 0.9886, 0.9691, 0.3999], ["Ge", 0.2588, 0.257, 0.3987], ["Si", 0.015, 0.5052, 0.4043], ["Ge", 0.2359, 0.7018, 0.4083], ["Si", 0.5235, 0.0251, 0.4056], ["Ge", 0.7331, 0.2341, 0.4009], ["Si", 0.4655, 0.4669, 0.4049], ["Ge", 0.7661, 0.7822, 0.4013], ["Si", 0.1168, 0.3737, 0.362], ["Ge", 0.3814, 0.1175, 0.3626], ["Si", 0.126, 0.8563, 0.3646], ["Ge", 0.3793, 0.6135, 0.3629], ["Si", 0.6167, 0.3761, 0.3649], ["Ge", 0.8865, 0.124, 0.3642], ["Si", 0.6171, 0.8813, 0.3638], ["Ge", 0.8768, 0.6236, 0.3666], ["Si", 0.0015, 0.2485, 0.322], ["Ge", 0.2456, 0.9933, 0.3241], ["Si", 0.001, 0.7423, 0.323], ["Ge", 0.244, 0.4981, 0.3219], ["Si", 0.5003, 0.2497, 0.3226], ["Ge", 0.7479, 0.002, 0.3232], ["Si", 0.5017, 0.749, 0.3238], ["Ge", 0.7455, 0.5007, 0.3246], ["Si", 0.1223, 0.125, 0.2824], ["Ge", 0.3778, 0.375, 0.2824], ["Si", 0.1223, 0.625, 0.2824], ["Ge", 0.3778, 0.875, 0.2824], ["Si", 0.6223, 0.125, 0.2824], ["Ge", 0.8778, 0.375, 0.2824], ["Si", 0.6223, 0.625, 0.2824], ["Ge", 0.8778, 0.875, 0.2824], ["Si", 0.0027, 0.0, 0.242], ["Ge", 0.2472, 0.25, 0.242], ["Si", 0.0027, 0.5, 0.242], ["Ge", 0.2472, 0.75, 0.242], ["Si", 0.5027, 0.0, 0.242], ["Ge", 0.7472, 0.25, 0.242], ["Si", 0.5027, 0.5, 0.242], ["Ge", 0.7472, 0.75, 0.242], ["Si", 0.1223, 0.375, 0.2017], ["Ge", 0.3778, 0.125, 0.2017], ["Si", 0.1223, 0.875, 0.2017], ["Ge", 0.3778, 0.625, 0.2017], ["Si", 0.6223, 0.375, 0.2017], ["Ge", 0.8778, 0.125, 0.2017], ["Si", 0.6223, 0.875, 0.2017], ["Ge", 0.8778, 0.625, 0.2017], ["Si", 0.0027, 0.25, 0.1613], ["Ge", 0.2472, 0.0, 0.1613], ["Si", 0.0027, 0.75, 0.1613], ["Ge", 0.2472, 0.5, 0.1613], ["Si", 0.5027, 0.25, 0.1613], ["Ge", 0.7472, 0.0, 0.1613], ["Si", 0.5027, 0.75, 0.1613], ["Ge", 0.7472, 0.5, 0.1613], ["Si", 0.1223, 0.125, 0.121], ["Ge", 0.3778, 0.375, 0.121], ["Si", 0.1223, 0.625, 0.121], ["Ge", 0.3778, 0.875, 0.121], ["Si", 0.6223, 0.125, 0.121], ["Ge", 0.8778, 0.375, 0.121], ["Si", 0.6223, 0.625, 0.121], ["Ge", 0.8778, 0.875, 0.121], ["Si", 0.0031, 0.9981, 0.079], ["Ge", 0.2443, 0.251, 0.0803], ["Si", 0.0045, 0.5006, 0.0787], ["Ge", 0.2439, 0.7515, 0.079], ["Si", 0.4982, 0.0041, 0.0816], ["Ge", 0.7423, 0.2574, 0.08], ["Si", 0.4997, 0.5034, 0.0809], ["Ge", 0.7531, 0.7514, 0.0811], ["Si", 0.1303, 0.3795, 0.0379], ["Ge", 0.3791, 0.13, 0.0393], ["Si", 0.1134, 0.8678, 0.0358], ["Ge", 0.3686, 0.6172, 0.0399], ["Si", 0.6135, 0.3809, 0.0376], ["Ge", 0.8613, 0.1172, 0.0422], ["Si", 0.6184, 0.8758, 0.045], ["Ge", 0.889, 0.6371, 0.0381], ["Si", 0.0492, 0.2524, 0.9894], ["Ge", 0.2325, 0.0152, 0.0018], ["Si", 0.0074, 0.7421, 0.9877], ["Ge", 0.3121, 0.4381, 0.0028], ["Si", 0.5086, 0.2426, 0.9976], ["Ge", 0.7126, 0.0205, 0.0023], ["Si", 0.5171, 0.7333, 0.0093], ["Ge", 0.7309, 0.5355, 0.0038], ["Si", 0.6728, 0.6381, 0.8473], ["Ba", 0.2804, 0.4866, 0.6579], ["O", 0.9622, 0.1805, 0.6761], ["O", 0.6577, 0.8974, 0.5463], ["O", 0.712, 0.4054, 0.6632], ["O", 0.2302, 0.0164, 0.4924], ["Ba", 0.2758, 0.3059, 0.7722], ["Si", 0.1408, 0.193, 0.5867], ["O", 0.8819, 0.4578, 0.7643], ["O", 0.8241, 0.3768, 0.8948], ["O", 0.1458, 0.2938, 0.8397], ["O", 0.2481, 0.2434, 0.5598], ["O", 0.7278, 0.678, 0.5206], ["O", 0.6725, 0.7032, 0.5919], ["Ba", 0.0784, 0.6061, 0.7377], ["O", 0.1575, 0.5888, 0.8913], ["Ba", 0.8228, 0.1514, 0.5277], ["Si", 0.37, 0.8495, 0.9398], ["O", 0.616, 0.1456, 0.9895], ["O", 0.6962, 0.2331, 0.8144], ["O", 0.2692, 0.4881, 0.9517], ["Ba", 0.0962, 0.8754, 0.8956], ["Si", 0.3789, 0.5815, 0.4792], ["O", 0.0652, 0.4007, 0.6749], ["O", 0.2855, 0.7296, 0.9343], ["O", 0.3868, 0.9271, 0.6994], ["O", 0.1275, 0.0931, 0.7979], ["O", 0.4897, 0.3593, 0.8198], ["O", 0.8606, 0.382, 0.5117], ["O", 0.8773, 0.8063, 0.5647], ["O", 0.0288, 0.154, 0.4934], ["O", 0.1436, 0.1368, 0.9822], ["O", 0.5439, 0.5701, 0.8476], ["O", 0.9489, 0.814, 0.9525], ["Ba", 0.2257, 0.261, 0.9124], ["O", 0.4748, 0.1253, 0.82], ["Ba", 0.3916, 0.2201, 0.501], ["O", 0.1669, 0.8318, 0.7147], ["O", 0.4882, 0.3504, 0.6878], ["O", 0.465, 0.2665, 0.9506], ["Si", 0.8329, 0.4081, 0.4671], ["O", 0.2967, 0.6967, 0.4586], ["Ba", 0.4474, 0.8739, 0.5058], ["O", 0.534, 0.8635, 0.7568], ["Si", 0.5598, 0.2299, 0.8335], ["O", 0.0848, 0.8136, 0.595], ["O", 0.6302, 0.121, 0.4165], ["Si", 0.4416, 0.4691, 0.8475], ["Ba", 0.8992, 0.3913, 0.6184], ["O", 0.2041, 0.209, 0.4458], ["O", 0.2348, 0.9289, 0.6449], ["O", 0.5239, 0.5433, 0.6427], ["O", 0.0803, 0.0938, 0.8765], ["O", 0.4491, 0.644, 0.5147], ["Si", 0.5695, 0.4084, 0.6532], ["O", 0.58, 0.0639, 0.7098], ["O", 0.9586, 0.4294, 0.4411], ["Ba", 0.4911, 0.8339, 0.6146], ["Ba", 0.7496, 0.6595, 0.6673], ["Ba", 0.7684, 0.0415, 0.6519], ["O", 0.7103, 0.7523, 0.4487], ["O", 0.0979, 0.6402, 0.9683], ["Ba", 0.0472, 0.0287, 0.7329], ["O", 0.9167, 0.1988, 1.0], ["O", 0.5418, 0.3258, 0.6132], ["Si", 0.0875, 0.2563, 0.6751], ["Si", 0.8107, 0.1313, 0.8141], ["O", 0.8287, 0.0891, 0.7696], ["Ba", 0.7084, 0.2917, 0.7317], ["Ba", 0.0858, 0.8215, 0.5098], ["Si", 0.6008, 0.2037, 0.5908], ["O", 0.6052, 0.8408, 0.6832], ["O", 0.2786, 0.501, 0.732], ["Ba", 0.8619, 0.1605, 0.9145], ["O", 0.7461, 0.2047, 0.5981], ["Si", 0.2031, 0.6079, 0.9369], ["O", 0.7585, 0.5995, 0.8113], ["Ba", 0.0984, 0.3739, 0.5109], ["Si", 0.5254, 0.3334, 0.9136], ["Si", 0.1345, 0.0949, 0.4687], ["Si", 0.7541, 0.4783, 0.9169], ["Ba", 0.6784, 0.8172, 0.9245], ["O", 0.5447, 0.0849, 0.6118], ["O", 0.7662, 0.2899, 0.4488], ["O", 0.0139, 0.2504, 0.5737], ["O", 0.8747, 0.8938, 0.4159], ["Si", 0.7323, 0.7787, 0.5564], ["O", 0.5793, 0.2406, 0.8815], ["O", 0.939, 0.63, 0.6164], ["O", 0.1018, 0.6023, 0.8152], ["O", 0.3768, 0.3549, 0.4164], ["Si", 0.9459, 0.7716, 0.607], ["O", 0.8402, 0.6876, 0.7443], ["Ba", 0.3886, 0.1487, 0.6642], ["O", 0.2749, 0.9557, 0.9535], ["O", 0.0717, 0.0038, 0.4368], ["Si", 0.1907, 0.916, 0.5992], ["O", 0.7622, 0.9947, 0.9553], ["O", 0.6603, 0.5263, 0.7439], ["O", 0.6497, 0.7791, 0.8474], ["O", 0.7854, 0.0257, 0.8445], ["O", 0.0383, 0.309, 0.947], ["O", 0.4199, 0.4068, 0.89], ["O", 0.4451, 0.886, 0.9029], ["O", 0.4659, 0.8194, 0.9742], ["Si", 0.7851, 0.5659, 0.7637], ["O", 0.8071, 0.5247, 0.9578], ["Si", 0.2715, 0.8426, 0.6831], ["Ba", 0.9518, 0.4441, 0.8374], ["O", 0.6187, 0.4321, 0.9285], ["Si", 0.2067, 0.6273, 0.8457], ["O", 0.1675, 0.2322, 0.6333], ["O", 0.8862, 0.8501, 0.6413], ["O", 0.6221, 0.6514, 0.9879], ["O", 0.9315, 0.2065, 0.8287], ["O", 0.1227, 0.591, 0.4198], ["Ba", 0.4313, 0.9009, 0.8288], ["Ba", 0.7499, 0.8671, 0.7846], ["Ba", 0.5874, 0.5087, 0.5546], ["O", 0.9301, 0.6911, 0.4791], ["O", 0.5765, 0.2285, 0.545], ["O", 0.4593, 0.988, 0.4447], ["O", 0.1308, 0.0445, 0.5875], ["O", 0.7419, 0.5983, 0.8878], ["O", 0.7532, 0.5291, 0.4621], ["O", 0.3173, 0.5293, 0.8342], ["O", 0.4812, 0.5413, 0.4454], ["Ba", 0.4617, 0.6284, 0.7281], ["O", 0.248, 0.7646, 0.8477], ["O", 0.2985, 0.875, 0.5715], ["Si", 0.7899, 0.6656, 0.4775], ["Si", 0.5327, 0.9266, 0.714], ["Si", 0.0775, 0.1647, 0.8348], ["O", 0.3255, 0.7174, 0.6676], ["O", 0.3073, 0.4644, 0.4931], ["O", 0.1813, 0.209, 0.7084]]}, "definitions": "The barrier for holes is the channel's valence edge less the insulator's, and that for electrons is the insulator's conduction edge less the channel's. By our own rule, the glass's valence edge passes over one filled level for every 20 anions, which in oxides usually puts it 0.2 to 0.7 eV under the highest, and with nitrogen can put it further. Its conduction edge passes over up to as many empty levels that are spread over fewer than ten atoms.", "run_times": ["r²SCAN and HSE06 on the channel's crystal in our DFT code (8 atoms): 40 s on 16 vCPUs (AMD EPYC).", "melt, quench and vibrations of the glass with PET-MAD, 6 runs (105 atoms): 1,019 to 1,570 s each on 4 vCPUs (AMD EPYC, Intel Xeon).", "r²SCAN relaxation of the glass in our DFT code, 6 runs (105 atoms): 133 to 418 s each on 16 vCPUs (AMD EPYC).", "levels of the glass in our DFT code, once with HSE06 and twice with dielectric-dependent PBE0, 6 runs (105 atoms): 228 to 705 s each on 16 vCPUs (AMD EPYC, Intel Xeon).", "melt and quench of the insulator on the channel with PET-MAD, 10 runs (224 atoms): 584 to 1,225 s each on 16 vCPUs (AMD EPYC, Intel Xeon).", "r²SCAN relaxation of the stack in our DFT code, 10 runs (224 atoms): 192 to 566 s each on 16 vCPUs (Intel Xeon)."]}